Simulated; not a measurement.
{"formula": "Ti2WIn", "space_group": "P4/mmm", "property": "relaxed structure and formation energy", "method": {"name": "r²SCAN", "program": "dft", "known_error": "On alloys and other crystals with few anions or none in our tests, it missed measured formation enthalpies by 0.05 eV per atom and volumes by 1.5% on average. Its competing phases and elements may have used any of our builds. Put on one zero, their energies agreed within 0.13 meV per atom in nine of ten, but about one magnetic run in fifty ended in another state."}, "notes": ["A learned potential took the relaxation's first steps, and DFT finished it. No distortion of lower symmetry was looked for, except any that an order of spins or orbitals brings, so the crystal may be unstable against one.", "The values with spin–orbit coupling rest on a further run, with no atom moved. All the others leave it out.", "In our tests the cohesive energies of 22 transition metals missed by 0.4 eV per atom on average, and a compound carries its elements' errors in proportion.", "The states at the Fermi level are averaged over about 0.1 eV.", "The formation energy is relative to ω-Ti (lower in r²SCAN than its usual form), bcc W and tetragonal In."], "values": {"formation_energy_eV_per_atom": -0.219, "energy_above_hull_meV_per_atom": 0, "cohesive_energy_eV_per_atom": 5.15, "band_gap_eV": 0.0, "states_at_fermi_level_per_eV_per_atom": 0.6, "unenhanced_sommerfeld_coefficient_mJ_per_K2_per_mol_of_atoms": 1.42, "density_g_per_cm3": 9.41, "volume_Å3_per_atom": 17.4, "magnetic_order": "none", "formation_energy_with_spin_orbit_eV_per_atom": -0.209, "band_gap_with_spin_orbit_eV": 0.0, "states_at_fermi_level_with_spin_orbit_per_eV_per_atom": 0.62, "dimensions_of_bonding": 3, "is_polar": false, "nearest_neighbours_Å": {"Ti–W": 2.73, "Ti–In": 2.94}, "neighbours": {"Ti": "4 W at 2.73 Å, 5 Ti (1 at 2.84 and 4 at 3.29 Å) and 4 In at 2.94 Å", "W": "8 Ti at 2.73 Å, 2 In at 3.21 Å and 4 W at 3.29 Å", "In": "8 Ti at 2.94 Å, 2 W at 3.21 Å and 4 In at 3.29 Å"}, "lowest_mixture_of_other_formulas": [{"formula": "Ti2In", "space_group": "I4/mmm", "share_of_atoms": 0.562, "formation_energy_eV_per_atom": -0.227, "structure_is_from": "OQMD"}, {"formula": "TiW4", "space_group": "R-3m", "share_of_atoms": 0.312, "formation_energy_eV_per_atom": -0.085, "structure_is_from": "our own calculations"}, {"formula": "TiIn", "space_group": "P4/mmm", "share_of_atoms": 0.125, "formation_energy_eV_per_atom": -0.263, "structure_is_from": "the Materials Project"}], "energy_above_that_mixture_meV_per_atom": -32}, "structure": {"cell": {"a": 3.292, "c": 6.422}, "sites": [["Ti", "2g", 0, 0, 0.2212], ["W", "1c", 0.5, 0.5, 0], ["In", "1d", 0.5, 0.5, 0.5]], "relaxed_in": "r²SCAN", "before_relaxation": {"source": "a calculated one from the Open Quantum Materials Database", "space_group": "P4/mmm", "cell": {"a": 3.291, "c": 6.471}, "sites": [["Ti", "2g", 0, 0, 0.2198], ["W", "1c", 0.5, 0.5, 0], ["In", "1d", 0.5, 0.5, 0.5]]}}, "notes_on_the_results": {"notes": ["The hull is built from a list of measured and predicted phases of these elements, in the same method. Most of those were relaxed by a learned potential and then loosely by DFT, which in a few left the potential's cell as it was. Where a further search of such a phase's structure and magnetic order ended lower and lowers the hull, that result counts.", "Learned potentials relaxed some other structures of this formula and put them higher, and DFT didn't calculate them. The nearest is in space group Fm-3m, and is estimated to lie about 100 meV per atom higher.", "The relaxed crystal is itself among the listed phases, one from OQMD.", "No lower state came from starting with parallel or opposed spins."]}, "run_times": {"relaxation_and_ground_state": ["The learned potential PET-MAD, first guess at the structure, which DFT may not use (4 atoms): 8 s on 4 vCPUs (Intel Xeon).", "r²SCAN single point, 11 runs: from 5 s (4 atoms, 486 k-points, light settings) to 26 s (8 atoms, 256 k-points, spin-polarised, light settings) on 4 vCPUs (AMD EPYC), summing to 2.5 min.", "r²SCAN relaxation (4 atoms, 512 k-points, 5 steps): 13 s on 4 vCPUs (AMD EPYC).", "r²SCAN relaxation (4 atoms, 3,072 k-points, 5 steps): 12 s on 16 vCPUs (AMD EPYC).", "r²SCAN single point with band energies (4 atoms, 600 k-points, bands at 269 k-points): 9 s on 4 vCPUs (AMD EPYC).", "r²SCAN single point with density of states (4 atoms, 2,000 k-points): 16 s on 4 vCPUs (AMD EPYC).", "r²SCAN+SOC single point with density of states (4 atoms, 2,000 k-points): 11 s on 16 vCPUs (AMD EPYC).", "Together these used 19 vCPU-minutes."]}}